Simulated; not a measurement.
{"formula": "Ni5AuAl6", "space_group": "Cmmm", "property": "Mössbauer parameters", "of": {"nucleus": "197Au"}, "method": {"name": "r²SCAN", "program": "dft", "known_error": "Those of linear gold(I) were 11 to 38% too small, and those of square-planar gold(III) up to 1.9 mm/s off, most of all where the measured one is near zero."}, "notes": ["Spin–orbit coupling is left out, which can move the gradients at and beside Au. In our tests it moved some heavy elements' by next to nothing, and Bi's in Bi₂Se₃ by over half.", "The line was fitted to shifts from −1.47 to +2.45 mm/s, so one outside that range may be further off."], "values": {"sites": {"Au": {"isomer_shift_mm_per_s": null, "quadrupole_splitting_mm_per_s": -0.24, "Vzz_1e21_V_per_m2": -2.19, "asymmetry": 0.5, "Vzz_axis": "along a"}}}, "structure": {"cell": {"a": 4.112, "b": 12.361, "c": 5.882}, "sites": [["Ni", "2a", 0, 0, 0], ["Ni", "4i", 0, 0.3366, 0], ["Ni", "4j", 0, 0.332, 0.5], ["Au", "2d", 0, 0, 0.5], ["Al", "4l", 0, 0.5, 0.2325], ["Al", "8n", 0, 0.1733, 0.2414]], "relaxed_in": "r²SCAN", "starting_structure": "a calculated one from the Alexandria database"}, "ground_state": {"method": "r²SCAN", "program": "dft", "energy_above_hull_meV_per_atom": 47, "magnetic_order": "none"}, "notes_on_the_results": {"notes": ["The parameters are for atoms at rest. Velocities are for the γ ray of 77.3 keV. The splitting has the sign of eQVzz, for the ground level's tabulated quadrupole moment Q of +547 mb (Stone, IAEA, INDC(NDS)-0833, 2021).", "At Au the isomer shift comes out as +3.97 mm/s.", "At Au, a coarser mesh of k-points changes the quadrupole splitting by 0.05 mm/s.", "By Löwdin's projections in the DFT code, Au's d orbitals hold 9.54 electrons, and dxy + dx²−y² − (dxz + dyz)/2 − dz² is 0.00, with z along the axis of Vzz. These counts move charge from anions to cations, so they compare only between sites with like neighbours, and to about 0.03 electron. A positive imbalance makes Vzz more positive, but uneven p orbitals, which aren't counted, often outweigh it.", "The isomer shift is against a source in Pt, from the density at the nucleus by a straight line that is fitted to the measured shifts of 12 sites. It misses those by nearly a fifth of their range, so the shift isn't given as a value.", "The remaining notes are on the crystal's structure and ground state.", "The crystal's relaxation began in space group P2/m with 12 atoms in the primitive cell, and ended within 0.03 Å of the higher symmetry of space group Cmmm."]}, "run_times": {"this_property": ["r²SCAN single point with electric field gradients (12 atoms, 1,280 k-points): 77 s on 4 vCPUs (Intel Xeon).", "r²SCAN single point with electric field gradients on a coarser k-mesh as a check (12 atoms, 576 k-points): 24 s on 4 vCPUs (Intel Xeon).", "r²SCAN single point (12 atoms, 576 k-points): 38 s on 4 vCPUs (AMD EPYC).", "Together these used 9.3 vCPU-minutes."]}}